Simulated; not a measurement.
{"formula": "Cs4H2S", "space_group": "I-42d", "property": "effective masses", "method": {"name": "r²SCAN+rVV10 without spin–orbit coupling or phonons, as the bare bands' conductivity masses, averaged over each edge's carriers at 300 K", "program": "The DFT code and BoltzTraP2 26.3.1", "known_error": "In our tests against HSE06 with spin–orbit coupling, r²SCAN's mean masses were 8% off for the electrons of 12 semiconductors and 13% off for the holes of nine, which were mostly too light."}, "notes": ["A carrier's mass is the harmonic mean over directions.", "The distance to the next band is the least at one k-point, among the states within 0.1 eV of the edge.", "A density-of-states mass gives the effective density of states at 300 K, and can lie under the conductivity mass where a band isn't parabolic.", "Coordinates of k are in the reciprocal axes of the conventional cell.", "The remaining notes are on the crystal's structure and ground state.", "The gap in r²SCAN+rVV10 is typically 20 to 30% too narrow, by our tests."], "caution": "The crystal's structure or ground state is in some doubt; see the notes after the results.", "values": {"electron_mass_mₑ": 0.89, "electron_masses_by_direction_mₑ": {"in the ab plane": 1.4, "along c": 0.52}, "electron_density_of_states_mass_mₑ": 1.5, "effective_density_of_conduction_states_at_300_K_per_cm3": 4.5e+19, "conduction_bottom_at": "near k = (0, 0, 0.67)", "distance_to_the_next_conduction_band_eV": 0.4, "hole_mass_mₑ": 2.6, "hole_masses_by_direction_mₑ": {"in the ab plane": 3.7, "along c": 1.7}, "hole_density_of_states_mass_mₑ": 2.2, "effective_density_of_valence_states_at_300_K_per_cm3": 8.4e+19, "valence_top_at": "Γ", "distance_to_the_next_valence_band_eV": 0.1}, "structure": {"cell": {"a": 9.99, "c": 9.739}, "sites": [["Cs", "16e", 0.0636, 0.1793, 0.3109], ["H", "8d", 0.3784, 0.25, 0.125], ["S", "4a", 0, 0, 0]], "relaxed_in": "r²SCAN+rVV10", "starting_structure": "a calculated one from the Alexandria database"}, "ground_state": {"method": "r²SCAN+rVV10", "program": "dft", "energy_above_hull_meV_per_atom": 26, "magnetic_order": "none"}, "notes_on_the_results": {"notes": ["The remaining notes are on the crystal's structure and ground state.", "The crystal's relaxation moved far from the starting structure."]}, "run_times": {"this_property": ["r²SCAN+rVV10 single point with band energies, 3 runs (14 atoms, 3×3×3 k-mesh): from 11 s (bands at 13 k-points) to 18 s (bands at 1 k-point) on 4 vCPUs, summing to 42 s.", "r²SCAN+rVV10 single point with band energies, 4 runs (14 atoms, 3×3×3 k-mesh): from 13 s (bands at 124 k-points) to 58 s (bands at 320 k-points) on 16 vCPUs, summing to 2.1 min.", "BoltzTraP2, band interpolation and Boltzmann transport (14 atoms, 8 bands, 304 irreducible k-points): 9 s on 4 vCPUs (AMD EPYC).", "Together these used 37 vCPU-minutes."]}}